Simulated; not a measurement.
{"formula": "ThRh2Si2", "space_group": "I4/mmm", "property": "plasma frequency and Fermi velocity", "method": {"name": "r²SCAN", "program": "The DFT code and BoltzTraP2 26.3.1", "known_error": "In our tests on 28 metals, its plasma frequencies missed the measured ones by 13% in the median and were mostly too high, most of all in the magnets Fe and FeSn, at 1.7 and 2.6 times the measured."}, "notes": ["BoltzTraP2 interpolated the bands from 264 irreducible k-points. The sums over the Fermi surface are at 300 K, without spin–orbit coupling. The plasma frequency is Drude's, unscreened. All electrons are taken to have one mean free path λ, which isn't calculated. Correlations that make electrons heavier are left out."], "values": {"plasma_frequency_eV": 4.14, "rms_fermi_velocity_1e5_m_per_s": 4.51, "resistivity_times_mean_free_path_1e-16_ohm_m2": 14.2, "lowest_plasma_frequency_eV": 3.58, "highest_plasma_frequency_eV": 5.07, "resistivity_times_mean_free_path_along_best_axis_1e-16_ohm_m2": 10.6, "resistivity_times_mean_free_path_along_worst_axis_1e-16_ohm_m2": 17.2}, "structure": {"cell": {"a": 4.107, "c": 10.109}, "sites": [["Th", "2a", 0, 0, 0], ["Rh", "4d", 0, 0.5, 0.25], ["Si", "4e", 0, 0, 0.3779]], "relaxed_in": "r²SCAN", "starting_structure": "a calculated one from the Materials Project"}, "ground_state": {"method": "r²SCAN", "program": "dft", "energy_above_hull_meV_per_atom": 0, "magnetic_order": "none"}, "notes_on_the_results": {"notes": ["The plasma frequency is 3.58 eV in the ab plane and 5.07 along c, with a root mean square of 4.14.", "The resistivity times λ is 17.2 × 10⁻¹⁶ Ω m² in the ab plane and 10.6 along c, with a harmonic mean of 14.2."]}, "run_times": {"this_property": ["r²SCAN single point with band energies, 3 runs (5 atoms, 512 k-points): from 7 s (bands at 89 k-points) to 14 s (bands at 320 k-points) on 4 vCPUs (AMD EPYC), summing to 33 s.", "BoltzTraP2, band interpolation and Boltzmann transport, 2 runs (5 atoms, 4 bands): 5 s (89 irreducible k-points) and 5 s (264 irreducible k-points) on 4 vCPUs (AMD EPYC).", "Together these used 2.9 vCPU-minutes."]}}